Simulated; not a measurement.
{"step": "WO2Cl2* + Si* → WO2Cl* + SiCl*", "face": "W(110)", "about": "Part of a network of reactions for the thermal atomic layer deposition of W on itself. The slab was cut from the crystal at rev-vdW-DF2's lattice (a = 3.172 Å), and is 6.7 Å thick, with its lowest 50% of atoms held. In rev-vdW-DF2's tests of this slab with Cl, CO and an adatom, a finer k-mesh than the energies' moved an energy of adsorption by up to 0.04 eV (2.1%), a wider cell (where the site was the same) by 0.010 eV (0.5%), and more held layers by 0.02 eV (0.8%), where the percentages are of those energies' mean size.", "method": "Plane-wave PAW DFT in our DFT code. rev-vdW-DF2 made the structures and vibrations, from starts that learned potentials proposed, and r²SCAN+rVV10, optB88-vdW and RPBE are single points on those structures. optB88-vdW is close kin to rev-vdW-DF2, so their agreement shows little, and RPBE has no dispersion, so it binds large fragments too weakly. A star marks what is adsorbed. Each fragment is alone in its cell on a clean face, where a film that grows is crowded and rough. Energies are electronic, with no zero-point energy unless they say so. The slab is W64, with its lowest 32 atoms held, in a cell of 1.14 nm² by 25 Å, with a dipole correction. Its k-mesh is 3×3 for structures and 3×3 for energies, which are extrapolated from a Gaussian smearing of 0.2 eV. Each energy had a search for lower electronic states. rev-vdW-DF2's also tested for a magnet, and the other methods have spin only where it found one. Wavenumbers are with the slab held still, so by the reduced mass the stretch of a bond to one of its atoms is too low, by up to about half where that atom is much the lighter. Reactants and products are each at their lowest found, and apart, from runs that aren't among those timed here. For a metal complex that any cycle doses, a whole silane, H2, O2, O3 and N2O, that is only among the forms in which it lands from the gas. Atoms count as bonded within 1.22 times the sum of their covalent radii plus 0.1 Å, and hollows of different stacking aren't told apart.", "search": "The learned potential PET-MAD began 18 scans and 40 guesses with the bonds half made, and refined the lowest, which it also tried at 24 other places. Another learned potential climbed from 32 copies of the lowest tops. DFT tried 4 of the lowest paths, and a lower one may exist. Moves between sites and conformers are taken to be faster than the step. One calculator jumped between all these structures, which is the likely cause of any warning on its trajectory's energy.", "known_errors": ["Against 15 barriers of small molecules on Ru, Rh, Ir and NiAl, derived from measurements (three are those of functionals that match molecular beams, one of them RPBE), the mean absolute error was 0.41 eV (46% of the mean size) in rev-vdW-DF2, 0.50 (55%) in r²SCAN+rVV10, 0.35 (39%) in optB88-vdW and 0.16 (18%) in RPBE. On average rev-vdW-DF2 put the 7 from the gas 0.56 eV (77%) too low, the 5 splittings on the surface 0.29 eV (31%) too low and the 3 recombinations 0.28 eV (22%) too high. In rev-vdW-DF2, 29 differences between them of over 0.2 eV (0.87 on average) were 58% off, and 86% had the right sign. So rev-vdW-DF2 missed our pass mark (0.2 eV and 25%, with differences under 50% off and 85% right in sign). RPBE met it. Trends between faces are barely tested. No measured case had a halogen, a precursor or a large ligand, or was on Mo or a silicide.", "In all 26 whole reactions that were checked against tabulated enthalpies (of metal halides, carbonyls and RuO₄), all four methods put the way from the gaseous precursor to the film too far uphill, by a mean 1.6 to 1.9 eV a molecule (47% to 57% of the mean size). Their spread doesn't show this error, and how it's shared among the steps is unknown.", "A random 162 steps were searched again on PET-MAD alone, about three times as hard and from another seed. In rev-vdW-DF2 its top was over 0.1 eV lower (about 14% of a typical barrier) in 24, and that much higher in 11. Only 10 of the lower ones were converged saddles that lead to the products, and those were at most 0.5 eV lower.", "As a test of the program alone, VASP made r²SCAN+rVV10 single points on the same structures for 1099 steps of smaller fragments without spin. Its barriers differed from our DFT code's by a mean 0.004 eV (0.6% of their mean size), and by at most 0.03."], "outcome": "The top is a saddle that was converged on DFT's forces, with a negative curvature along its mode. DFT relaxations from its two sides gave the structures before and after it. Those could stop at 0.05 eV/Å, so either may be a shelf and no true minimum.", "top_above_the_reactants_eV": {"rev-vdW-DF2": 0.58, "r²SCAN+rVV10": 0.67, "optB88-vdW": 0.56, "RPBE": 0.24, "range": "0.43 eV, 84% of their mean size (0.11 eV without RPBE)"}, "reaction_energy_eV": {"rev-vdW-DF2": 0.03, "r²SCAN+rVV10": 0.0, "optB88-vdW": 0.04, "RPBE": -0.45, "range": "0.49 eV, 377% of their mean size (0.04 eV without RPBE)", "signs": "differ, but only by RPBE's"}, "rates": {"about": "By transition-state theory, at kT/h over the highest in free energy of the top and the two sides, with no tunnelling, diffusion or count of equivalent paths. Where two fragments meet, a constant is per site, and is to be multiplied by both coverages. The adsorbate's atoms vibrate harmonically on a rigid slab, with imaginary modes and those under 50 cm⁻¹ raised to that, which understates the entropy of what is loosely bound.", "°C": [200, 300, 400], "forward": {"rev-vdW-DF2_zero_point_change_to_the_top_eV": 0.0, "rev-vdW-DF2_prefactor_over_the_top_at_300_°C_per_s": "5.1e+12", "log10_rate_constant_per_s": {"rev-vdW-DF2": [6.5, 7.6, 8.4], "r²SCAN+rVV10": [5.5, 6.8, 7.7], "optB88-vdW": [6.7, 7.8, 8.5], "RPBE": [10.1, 10.6, 10.9], "range": [4.6, 3.8, 3.2], "range_without_RPBE": [1.2, 1.0, 0.8]}}, "backward": {"rev-vdW-DF2_zero_point_change_to_the_top_eV": 0.0, "rev-vdW-DF2_prefactor_over_the_top_at_300_°C_per_s": "1.2e+12", "log10_rate_constant_per_s": {"rev-vdW-DF2": [6.2, 7.2, 7.9], "r²SCAN+rVV10": [4.8, 6.1, 7.0], "optB88-vdW": [6.5, 7.5, 8.1], "RPBE": [4.7, 6.0, 6.9], "range": [1.8, 1.5, 1.2], "range_without_RPBE": [1.7, 1.4, 1.1]}}}, "in_rev-vdW-DF2": {"apart": {"WO2Cl2*": "W to 3 W; Cl to 1 W; Cl to 2 W; O to 1 W (×2)", "Si*": "Si to 4 W", "WO2Cl*": "W to 4 W; O to 1 W; O to 3 W", "SiCl*": "Si to 4 W"}, "along_the_path": {"before": {"eV_against_the_top_on_the_structures_mesh": -0.27, "parting_W1–Cl3_Å": 2.46, "forming_Cl3–Si6_Å": 2.92, "bonded": "W to 4 W; Cl to 1 W; O to 1 W (×2); Si to 4 W"}, "top": {"eV_against_the_top_on_the_structures_mesh": 0.0, "parting_W1–Cl3_Å": 2.9, "forming_Cl3–Si6_Å": 2.29, "bonded": "W to 4 W; O to 1 W (×2); Si to 4 W"}, "after": {"eV_against_the_top_on_the_structures_mesh": -0.56, "parting_W1–Cl3_Å": 5.08, "forming_Cl3–Si6_Å": 2.07, "bonded": "W to 4 W; O to 1 W (×2); Si to 4 W"}}, "at_the_top": {"bonds_to_the_slab_Å": {"W1–W(s)": [2.59, 2.89, 2.9, 3.39], "O4–W(s)": [2.0], "O5–W(s)": [1.95], "Si6–W(s)": [2.46, 2.46, 2.71, 2.97]}, "own_bonds_Å": {"W1–Cl2": 2.29, "W1–Cl3": 2.9, "W1–O4": 1.84, "W1–O5": 1.89, "Cl3–Si6": 2.29}, "bader_charge_e": -1.44, "bader_charges_e": {"W1": 1.55, "Cl2": -0.52, "Cl3": -0.65, "O4": -0.98, "O5": -1.01, "Si6": 0.16}, "work_function_eV": {"clean": 5.02, "with_it": 5.35}, "d_band_centre_of_the_bonded_atoms_when_clean_eV": 0.0, "largest_move_of_a_slab_atom_Å": 0.18, "wavenumbers_cm-1": "89i 59 62 78 85 99 136 165 214 241 253 294 352 367 441 500 622 676", "structure_Å": "W1 0.00 0.00 2.26; Cl2 0.82 1.40 3.88; Cl3 -2.42 1.34 3.13; O4 1.36 -1.23 2.17; O5 -1.37 -1.30 2.10; Si6 -3.96 2.41 1.81; W(s) -2.26 1.24 0.06; W(s) -1.42 -1.40 0.15; W(s) 0.47 1.24 0.03; W(s) 1.45 -1.38 0.17; W(s) -5.05 1.15 -0.01; W(s) -5.93 3.79 0.07; W(s) -3.15 3.86 -0.01"}}, "doubts": ["Some of these results are doubtful; see the notes after them."], "notes_on_the_results": {"doubts": ["WO2Cl2* has a pose 0.30 eV lower in rev-vdW-DF2 that counts as broken, though its W–Cl distance is only 3.27 Å, so its energy depends on where a bond is taken to end."]}, "run_times": ["a search for a fragment's poses with the learned potential PET-MAD (69 atoms): 701 s on 16 vCPUs (Intel Xeon).", "a search for a step's saddles with the learned potential PET-MAD (70 atoms): 1,315 s on 16 vCPUs (AMD EPYC).", "rev-vdW-DF2 search for a saddle and its ends in our DFT code, with the learned potential PET-MAD choosing the steps, 2 runs (70 atoms): 1,489 to 1,942 s each on 16 vCPUs (AMD EPYC).", "rev-vdW-DF2 relaxation of a slab in our DFT code (64 atoms): 78 s on 16 vCPUs (Intel Xeon).", "rev-vdW-DF2 single point on a slab in our DFT code, with a search for lower electronic states, 3 runs (64 to 70 atoms): 122 to 535 s each on 16 vCPUs (AMD EPYC, Intel Xeon).", "r²SCAN+rVV10 single point on a slab in our DFT code, with a search for lower electronic states, 2 runs (64 to 70 atoms): 151 to 174 s each on 16 vCPUs (AMD EPYC).", "optB88-vdW single point on a slab in our DFT code, with a search for lower electronic states, 2 runs (64 to 70 atoms): 45 to 147 s each on 16 vCPUs (AMD EPYC, Intel Xeon).", "RPBE single point on a slab in our DFT code, with a search for lower electronic states, 2 runs (64 to 70 atoms): 29 to 47 s each on 16 vCPUs (AMD EPYC).", "searches for saddles and their ends with a learned potential, and not DFT (70 atoms): 18 s on one shared H100.", "rev-vdW-DF2 force constants of an adsorbate by finite differences in our DFT code (70 atoms): 1,119 s on 16 vCPUs (AMD EPYC)."]}